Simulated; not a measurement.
{"formula": "Ba3Si6O9N4", "space_group": "P3", "property": "refractive index and optical absorption", "method": {"name": "r²SCAN by independent particles, moved to HSE06's gap, without excitons, local fields, phonons or spin–orbit coupling", "program": "dft", "known_error": "In our tests on 54 crystals with direct gaps over 1.2 eV, it missed the refractive index measured below the gap by 3% on average, while Abbe numbers were about a quarter too high, and absorption near the edge was often only half the measured."}, "notes": ["The onsets share the error of HSE06's gap. In our tests on 19 crystals other than halides to which it gave over 6 eV, HSE06 missed the measured gap, mostly an edge of absorption, by 0.65 eV on average, and was usually too narrow.", "The remaining notes are on the crystal's structure and ground state.", "The gap in r²SCAN is typically 20 to 30% too narrow, by our tests."], "structure": {"cell": {"a": 7.256, "c": 6.794}, "sites": [["Ba", "1a", 0, 0, 0], ["Ba", "1b", "1/3", "2/3", 0.1279], ["Ba", "1c", "2/3", "1/3", 0.1893], ["Si", "3d", 0.0403, 0.7868, 0.4844], ["Si", "3d", 0.451, 0.0739, 0.6963], ["O", "3d", 0.0097, 0.7205, 0.257], ["O", "3d", 0.1187, 0.4106, 0.5449], ["O", "3d", 0.3925, 0.016, 0.9229], ["N", "1a", 0, 0, 0.5334], ["N", "3d", 0.4251, 0.2942, 0.6321]], "relaxed_in": "r²SCAN", "starting_structure": "a calculated one from the Materials Project"}, "values": {"refractive_index_at_long_wavelengths": 1.75, "electronic_permittivity": 3.05, "refractive_index_at_589_nm": 1.77, "refractive_index_at_589_nm_by_polarisation": {"across c": 1.77, "along c": 1.76}, "birefringence_at_long_wavelengths": 0.008, "birefringence_at_589_nm": 0.008, "abbe_number": 60, "onset_of_direct_absorption_at_1_per_μm_eV": 6.61, "onset_above_band_gap_eV": 0.56, "onset_of_direct_absorption_at_10_per_μm_eV": 7.35, "direct_absorption_at_589_nm_per_μm": 0, "efficiency_of_an_ideal_solar_cell_0.5_μm_thick_by_direct_absorption_percent": 0.0}, "ground_state": {"method": "r²SCAN", "program": "dft", "energy_above_hull_meV_per_atom": 0, "magnetic_order": "none"}, "notes_on_the_results": {"notes": ["Every transition is moved up by 0.94 eV, which makes the least direct gap 6.33 eV, as in HSE06. The band gap in HSE06 is 6.05 eV, and without phonons nothing is absorbed between the two.", "The transition across r²SCAN's least direct gap, at Γ, is forbidden or nearly so: its Kane energy 2|p|²/m is under 0.01 eV. The first transition at that point whose mean Kane energy is 1 eV or more lies 0.95 eV higher.", "Some polarisation reaches 1 per μm at 6.60 eV, and at 6.72 eV all of them do, a spread of 0.12 eV. By axis, it is first reached at 6.60 eV across c and 6.72 eV along c.", "Up to 13 eV, the mean ε₂, smoothed, has peaks of 3.6 at 9.7 eV and 4.1 at 11.0 eV."]}, "run_times": {"this_property": ["HSE06 single point with band energies (22 atoms, 18 k-points, bands at 5 k-points): 83 s on 16 vCPUs (AMD EPYC).", "r²SCAN single point with independent-particle optics, 2 runs (22 atoms, 4×4×4 k-mesh): 15 s (1 k-point for the optics, 57 empty bands) and 7.1 min (82 empty bands) on 4 vCPUs (AMD EPYC).", "Together these used 51 vCPU-minutes."]}}